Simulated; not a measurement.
{"series": "Guests put into the same voids of amorphous Ta₅₀N₃₂O₁₈, in which only the guest changes", "guest": "Zr", "host": "amorphous Ta₅₀N₃₂O₁₈", "what": "One extra Zr atom, put in turn into each cell's roomiest void and the roomiest that lies 4.5 Å or more from that, and the lowest way that was found out of the place in which it comes to rest. That can be the site of a host atom, which it has pushed away. These are single hops, often uphill or with neighbours moving too, and not a path across the film.", "method": "Plane-wave PAW DFT in our DFT code, in neutral cells at the host's own lattice, with a Gaussian smearing of 0.1 eV and no vibrational terms. r²SCAN relaxed the atoms to about 0.025 eV/Å, and ran climbing-image elastic bands to 0.06, at the one k-point (¼, ¼, ¼) and without the program's default test that a top has only one unstable direction. Its energies are single points with a search for lower electronic states, on a shifted 2×2×2 mesh, with a smooth cutoff centred on 540 eV, and are extrapolated to no smearing. PBEsol and RPBE have the same structures, scaled to the host's volume in that functional, with no relaxation or search of their own, so a very low barrier can come out negative. They start from r²SCAN's state, or for a foreign guest from V to Ni afresh, with a moment on it.", "search": "The learned potential PET-MAD-S 1.6 let the guest fall, up to six times, to any lower state that it found within 2 Å or behind a barrier under 0.3 eV. It then pulled it in up to 16 directions until it rested in a well 2 Å or more away, and relaxed up to six of those paths. r²SCAN ran up to four of the lowest. From r²SCAN's start, another learned potential then made bands to up to 32 points around the guest, and r²SCAN ran up to three of the lowest. Where r²SCAN met a lower start, both searches proposed again from there, for up to six rounds in all. r²SCAN's lowest band from the last start that moves the guest 1.8 Å or more is given, with any that ends in a well preferred.", "definitions": "The solution energy is the cell's with the guest, less the host's and that of an atom of the guest's element. Where the host relaxed to a lower state once the guest was taken out, that state is the reference (host_settled_by_eV). The barrier is the path's top over its start, and the top over the element is the sum of those two. Any settling of the glass along the path counts in its top and end. Where the guest's resting place includes the chief moves of a still lower state, which the same cell reached once a guest was taken out in another run, that one is the reference (host_settled_in_another_run_by_eV). An element's reference is its crystal, relaxed in each functional: hexagonal close-packed Zr. A rate is (kT/h) exp(−barrier/kT), with that prefactor assumed, for a guest that is already at the start. It ignores the hop back, and so is no rate of diffusion. Neighbours lie within 0.45 Å of the sum of the two covalent radii. Charges and volumes are Bader's, and are null where the program warned of unstable basins at or beside the guest, and for Be, whose charges proved erratic. Moments are Hirshfeld's, and in a host that is otherwise no magnet a small one on the cell alone may be an artefact. atoms_near lists those within 3.6 Å of the guest, by their x, y and z from it in Å. band is at the one k-point, and gives each image's distance of the guest from its start in Å, and its energy in eV. Of the other bands, an unfinished one was usually stopped as too high, so its top is no saddle, and one to no well ends under 0.05 eV below its top. band's_warnings are the program's own codes. estimated_change_at_a_relaxed_volume_eV comes from the pressures and the bulk modulus, and isn't included in any value.", "lab_check": "This missed its check. It rests on three loose measurements of Cu's activation energy, with a mark of 25% on average. The last probably includes the energy of solution, and our mean top over the element is 58% under it. We found no value that we could use for amorphous Ta–N, Ta–Si–N, Ti–Si–N, W–N or a carbide. In 32 scored cases in metallic glasses the same barrier was on average 53% off, and too low in all. So these single hops' barriers and rates shouldn't be taken for those of long-range diffusion. No solution energy was checked.", "known_errors": "Sites differ, so in nitrides and carbides a case's mean solution energy has a standard error of about 0.24 eV (34% of its typical size), and its mean barrier one of 0.23 eV (18%). In other hosts those are 0.16 eV (26%) and 0.18 eV (16%). A missed path leaves a barrier too high, and a missed site leaves a solution energy too high and usually its barrier too low. A settling of the glass that no run exposed counts as binding, and leaves a solution energy too low. The later rounds of the search lowered the first round's top by over 0.1 eV in 161 of 791 voids. In 5% of hops the motion across the top is chiefly the host's, so the barrier of the guest's own step may differ. In 15 cases, a search twice as hard from another seed moved 90 solution energies by a mean of 0.24 eV (31% of their mean size): 22 down and 14 up by over 0.1 eV, and at worst by 2.0. It moved 88 barriers by a mean of 0.29 eV (22% of their mean size): 22 down and 24 up by over 0.1 eV, and at worst by 2.5. It moved those 15 cases' mean barriers by a mean of 0.16 eV (12% of their mean size). Going from the one k-point to the mesh moved 1309 barriers of voids and vacancies by a mean of 0.05 eV (5% of their mean size), and a 3×3×3 mesh then moved 16 voids' barriers by a mean of 0.02 eV (1% of their mean size). VASP's r²SCAN, on the same structures, differed from 23 barriers by a mean of 0.005 eV (0.5% of their mean size). The test of a top's order left 13 voids' barriers unchanged, 12 of them in metallic glasses. Three more, in trial cells of nitrides, gave no comparison, as the repeat found a lower start. No larger cell was tried.", "the_host": {"cells": "3 periodic cells with no surface, chosen from four or five for a low energy and no strong Bragg peak, though so small a cell can be partly ordered or demixed. Learned potentials quenched them from the melt (NEP89, under 1 GPa, at about 100 and 600 K/ps; PET-MAD-S 1.6 at about 300 K/ps), with springs to keep hot anions from pairing. The learned PET-MAD-S 1.6 annealed each briefly and kept whichever of 410 or more local disturbances, swaps of unlike atoms among them, lowered it, and r²SCAN relaxed it to about zero stress. Such a glass can still settle further, and a deposited film can be more porous, less pure or crystalline.", "atoms_in_a_cell": {"N": 36, "O": 20, "Ta": 56}, "in_r²SCAN_without_spin": {"density_g_cm3": 13.16, "one_cell's_rough_bulk_modulus_GPa": 230, "states_at_the_Fermi_level_per_eV_and_atom": 0.28, "mean_Bader_charges_e": {"N": -1.71, "O": -1.29, "Ta": 1.56}}}, "over_the_voids": {"solution_energy_eV": {"count": 6, "mean": {"PBEsol": -1.61, "RPBE": -0.84}, "r²SCAN's_range": [-0.14], "r²SCAN's_standard_error": 0.28, "methods'_agreement_beyond_0.05_eV": {"on_each_member's_sign": {"agree": 5, "disagree": 1}, "on_each_pair's_order": {"agree": 11, "disagree": 3, "too_close_to_tell": 1}}}, "barrier_eV": {"count": 6, "mean": {"r²SCAN": 1.21, "PBEsol": 1.24, "RPBE": 1.15}, "r²SCAN's_range": [0.75], "r²SCAN's_standard_error": 0.34, "methods'_agreement_beyond_0.05_eV": {"on_each_member's_sign": {"agree": 6, "disagree": 0}, "on_each_pair's_order": {"agree": 11}}}, "top_over_the_element_eV": {"count": 6, "mean": {"r²SCAN": -0.18, "PBEsol": -0.36, "RPBE": 0.31}, "r²SCAN's_range": [1.07], "r²SCAN's_standard_error": 0.37, "methods'_agreement_beyond_0.05_eV": {"on_each_member's_sign": {"agree": 4}, "on_each_pair's_order": {"agree": 12, "too_close_to_tell": 1}}}}, "voids": [{"cell": 1, "solution_energy_eV": {"r²SCAN": -0.14, "PBEsol": -0.37, "RPBE": 0.1}, "barrier_eV": {"r²SCAN": 1.21, "PBEsol": 1.37, "RPBE": 1.05}, "top_over_the_element_eV": {"r²SCAN": 1.07, "PBEsol": 1.0, "RPBE": 1.15}, "end_over_start_eV": {"r²SCAN": -1.07, "PBEsol": -1.02, "RPBE": -0.79}, "log10_of_the_hop's_rate_per_s": {"100 °C": {"r²SCAN": -3.5, "PBEsol": -5.7, "RPBE": -1.3, "spread": 4.4}, "400 °C": {"r²SCAN": 4.1, "PBEsol": 2.9, "RPBE": 5.3, "spread": 2.4}}, "host_settled_in_another_run_by_eV": {"r²SCAN": 0.89}, "in_r²SCAN": {"start's_distance_from_the_void_Å": 0.6, "at_the_start": {"neighbours": {"N": {"count": 1, "shortest_Å": 2.27, "mean_Å": 2.27}, "O": {"count": 4, "shortest_Å": 2.16, "mean_Å": 2.26}, "Ta": {"count": 10, "shortest_Å": 2.8, "mean_Å": 3.07}}, "charge_e": 1.48, "volume_Å³": 13.0, "moment_μB": 0.0}, "host_atoms_displaced_over_1_Å_at_the_start": {"N": 2}, "rise_in_the_cell's_pressure_on_insertion_GPa": 2.31, "estimated_change_at_a_relaxed_volume_eV": {"solution_energy": -0.17, "barrier": -0.15}, "at_the_top": {"neighbours": {"N": {"count": 1, "shortest_Å": 2.53, "mean_Å": 2.53}, "O": {"count": 5, "shortest_Å": 1.97, "mean_Å": 2.16}, "Ta": {"count": 8, "shortest_Å": 2.79, "mean_Å": 3.18}}, "charge_e": 2.02, "volume_Å³": 11.7, "moment_μB": 0.0}, "moving_most_across_the_top": "O, 2.0 Å from the guest", "at_the_end": {"neighbours": {"O": {"count": 7, "shortest_Å": 2.02, "mean_Å": 2.16}, "Ta": {"count": 11, "shortest_Å": 3.11, "mean_Å": 3.49}}, "charge_e": 2.48, "volume_Å³": 10.6, "moment_μB": 0.0}, "jump_Å": 2.79, "neighbours_left_behind": 8, "other_atoms_that_moved_over_1_Å": ["Ta 2.6"], "band": [[0.0, 0.0], [0.2, 0.49], [0.1, 0.95], [0.3, 0.48], [0.4, 0.79], [0.8, 1.13], [1.0, 0.99], [1.3, 0.96], [2.2, 0.4], [2.8, -0.96], [2.8, -1.01]], "band's_warnings": ["neb_electronic_states"], "other_bands'_tops_eV": ["1.58", "1.87 (unfinished)", "2.62 (unfinished)", "3.64 (unfinished)"], "moved_with_spin": false, "rise_in_the_cell's_pressure_from_start_to_top_GPa": 1.12}}, {"cell": 1, "solution_energy_eV": {"r²SCAN": -1.25, "PBEsol": -1.36, "RPBE": -0.7}, "barrier_eV": {"r²SCAN": 0.75, "PBEsol": 0.58, "RPBE": 0.81}, "top_over_the_element_eV": {"r²SCAN": -0.51, "PBEsol": -0.77, "RPBE": 0.11}, "end_over_start_eV": {"r²SCAN": 0.28, "PBEsol": 0.04, "RPBE": 0.35}, "log10_of_the_hop's_rate_per_s": {"100 °C": {"r²SCAN": 2.8, "PBEsol": 5.0, "RPBE": 1.9, "spread": 3.1}, "400 °C": {"r²SCAN": 7.6, "PBEsol": 8.8, "RPBE": 7.1, "spread": 1.7}}, "in_r²SCAN": {"start's_distance_from_the_void_Å": 1.5, "at_the_start": {"neighbours": {"N": {"count": 1, "shortest_Å": 2.38, "mean_Å": 2.38}, "O": {"count": 4, "shortest_Å": 2.01, "mean_Å": 2.11}, "Ta": {"count": 10, "shortest_Å": 2.77, "mean_Å": 3.38}}, "charge_e": 2.07, "volume_Å³": 12.6, "moment_μB": 0.0}, "host_atoms_displaced_over_1_Å_at_the_start": {}, "rise_in_the_cell's_pressure_on_insertion_GPa": 1.64, "estimated_change_at_a_relaxed_volume_eV": {"solution_energy": -0.05, "barrier": 0.01}, "at_the_top": {"neighbours": {"N": {"count": 1, "shortest_Å": 2.19, "mean_Å": 2.19}, "O": {"count": 5, "shortest_Å": 1.99, "mean_Å": 2.23}, "Ta": {"count": 7, "shortest_Å": 2.81, "mean_Å": 3.32}}, "charge_e": 2.29, "volume_Å³": 11.5, "moment_μB": 0.0, "atoms_near": "O -0.10 1.94 -0.42; O 1.69 -0.77 -0.75; O 0.54 0.34 2.03; N -0.57 -1.97 0.76; O -1.85 0.50 1.19; O -0.70 0.41 -2.64; Ta -2.46 -1.34 0.25; Ta 1.42 -2.39 0.49; O 2.42 1.64 0.24; Ta -1.65 2.75 0.74; Ta -1.05 0.13 3.17; O 0.07 -2.94 -1.80; Ta -0.34 2.48 -2.43; Ta 1.17 3.32 0.53; O 1.80 2.05 -2.30"}, "moving_most_across_the_top": "the guest", "at_the_end": {"neighbours": {"N": {"count": 1, "shortest_Å": 2.25, "mean_Å": 2.25}, "O": {"count": 5, "shortest_Å": 1.96, "mean_Å": 2.11}, "Ta": {"count": 7, "shortest_Å": 2.77, "mean_Å": 3.32}}, "charge_e": 2.42, "volume_Å³": 10.7, "moment_μB": 0.0}, "jump_Å": 2.64, "neighbours_left_behind": 10, "other_atoms_that_moved_over_1_Å": [], "band": [[0.0, 0.0], [0.5, 0.11], [1.0, 0.15], [1.4, 0.27], [2.0, 0.72], [2.5, 0.36], [2.6, 0.24]], "other_bands'_tops_eV": ["0.73", "1.14 (unfinished)", "3.95 (unfinished)"], "moved_with_spin": false, "rise_in_the_cell's_pressure_from_start_to_top_GPa": -0.2}}, {"cell": 2, "end_over_start_eV": {"RPBE": 1.31}, "log10_of_the_hop's_rate_per_s": {"100 °C": {"r²SCAN": -25.8, "PBEsol": -21.4, "RPBE": -18.9, "spread": 6.9}, "400 °C": {"r²SCAN": -8.3, "PBEsol": -5.8, "RPBE": -4.5, "spread": 3.8}}, "in_r²SCAN": {"start's_distance_from_the_void_Å": 0.4, "at_the_start": {"neighbours": {"N": {"count": 1, "shortest_Å": 2.23, "mean_Å": 2.23}, "O": {"count": 7, "shortest_Å": 2.14, "mean_Å": 2.36}, "Ta": {"count": 10, "shortest_Å": 3.06, "mean_Å": 3.47}}, "charge_e": 2.47, "volume_Å³": 10.9, "moment_μB": 0.0}, "host_atoms_displaced_over_1_Å_at_the_start": {}, "rise_in_the_cell's_pressure_on_insertion_GPa": -0.66, "estimated_change_at_a_relaxed_volume_eV": {"solution_energy": -0.01, "barrier": 0.0}, "at_the_top": {"neighbours": {"N": {"count": 1, "shortest_Å": 2.11, "mean_Å": 2.11}, "O": {"count": 5, "shortest_Å": 2.09, "mean_Å": 2.39}, "Ta": {"count": 6, "shortest_Å": 2.74, "mean_Å": 3.21}}, "charge_e": 2.12, "volume_Å³": 12.6, "moment_μB": 0.0}, "moving_most_across_the_top": "the guest", "at_the_end": {"neighbours": {"N": {"count": 2, "shortest_Å": 2.05, "mean_Å": 2.17}, "O": {"count": 3, "shortest_Å": 2.19, "mean_Å": 2.23}, "Ta": {"count": 7, "shortest_Å": 2.84, "mean_Å": 3.2}}, "charge_e": 1.96, "volume_Å³": 13.1, "moment_μB": 0.0}, "jump_Å": 4.09, "neighbours_left_behind": 15, "other_atoms_that_moved_over_1_Å": ["Ta 1.2"], "band": [[0.0, 0.0], [0.1, 0.17], [0.9, 0.54], [1.7, 0.72], [1.8, 0.98], [1.9, 0.91], [2.2, 1.32], [2.9, 2.81], [3.6, 2.3], [3.9, 2.32], [4.1, 1.87]], "other_bands'_tops_eV": ["4.50", "3.44 (to no well)"], "moved_with_spin": false, "rise_in_the_cell's_pressure_from_start_to_top_GPa": 0.8}}, {"cell": 2, "solution_energy_eV": {"r²SCAN": -1.63, "PBEsol": -2.14, "RPBE": -1.35}, "barrier_eV": {"r²SCAN": 0.78, "PBEsol": 0.84, "RPBE": 0.72}, "top_over_the_element_eV": {"r²SCAN": -0.85, "PBEsol": -1.3, "RPBE": -0.63}, "end_over_start_eV": {"r²SCAN": 0.51, "PBEsol": 0.56, "RPBE": 0.55}, "log10_of_the_hop's_rate_per_s": {"100 °C": {"r²SCAN": 2.4, "PBEsol": 1.6, "RPBE": 3.2, "spread": 1.6}, "400 °C": {"r²SCAN": 7.3, "PBEsol": 6.9, "RPBE": 7.8, "spread": 0.9}}, "in_r²SCAN": {"start's_distance_from_the_void_Å": 4.1, "at_the_start": {"neighbours": {"N": {"count": 2, "shortest_Å": 2.08, "mean_Å": 2.14}, "O": {"count": 3, "shortest_Å": 2.05, "mean_Å": 2.17}, "Ta": {"count": 10, "shortest_Å": 3.03, "mean_Å": 3.34}}, "charge_e": 2.15, "volume_Å³": 11.7, "moment_μB": 0.0}, "host_atoms_displaced_over_1_Å_at_the_start": {"N": 2, "O": 3, "Ta": 2}, "rise_in_the_cell's_pressure_on_insertion_GPa": 1.04, "estimated_change_at_a_relaxed_volume_eV": {"solution_energy": -0.02, "barrier": -0.02}, "at_the_top": {"neighbours": {"N": {"count": 2, "shortest_Å": 2.06, "mean_Å": 2.44}, "O": {"count": 4, "shortest_Å": 2.01, "mean_Å": 2.18}, "Ta": {"count": 5, "shortest_Å": 2.93, "mean_Å": 3.17}}, "charge_e": 2.41, "volume_Å³": 12.1, "moment_μB": 0.0}, "moving_most_across_the_top": "the guest", "at_the_end": {"neighbours": {"N": {"count": 1, "shortest_Å": 2.09, "mean_Å": 2.09}, "O": {"count": 4, "shortest_Å": 2.03, "mean_Å": 2.09}, "Ta": {"count": 6, "shortest_Å": 2.9, "mean_Å": 3.24}}, "charge_e": 2.35, "volume_Å³": 12.6, "moment_μB": 0.0}, "jump_Å": 2.23, "neighbours_left_behind": 10, "other_atoms_that_moved_over_1_Å": [], "band": [[0.0, 0.0], [0.2, 0.04], [0.2, -0.04], [0.3, 0.63], [0.9, 0.6], [1.3, 0.2], [1.7, 0.85], [2.2, 0.54]], "band's_warnings": ["neb_end_point"], "other_bands'_tops_eV": ["0.85", "1.35", "1.44 (unfinished)", "3.55 (unfinished)"], "moved_with_spin": false, "rise_in_the_cell's_pressure_from_start_to_top_GPa": 0.43}}, {"cell": 3, "log10_of_the_hop's_rate_per_s": {"100 °C": {"r²SCAN": 1.2, "PBEsol": -2.2, "RPBE": -2.2, "spread": 3.4}, "400 °C": {"r²SCAN": 6.7, "PBEsol": 4.8, "RPBE": 4.8, "spread": 1.9}}, "in_r²SCAN": {"start's_distance_from_the_void_Å": 2.2, "at_the_start": {"neighbours": {"N": {"count": 2, "shortest_Å": 2.07, "mean_Å": 2.22}, "O": {"count": 3, "shortest_Å": 2.1, "mean_Å": 2.34}, "Ta": {"count": 8, "shortest_Å": 3.07, "mean_Å": 3.34}}, "charge_e": 2.0, "volume_Å³": 14.5, "moment_μB": 0.0}, "host_atoms_displaced_over_1_Å_at_the_start": {}, "rise_in_the_cell's_pressure_on_insertion_GPa": 0.25, "estimated_change_at_a_relaxed_volume_eV": {"solution_energy": 0.0, "barrier": -0.02}, "at_the_top": {"neighbours": {"N": {"count": 2, "shortest_Å": 2.05, "mean_Å": 2.08}, "O": {"count": 4, "shortest_Å": 2.11, "mean_Å": 2.46}, "Ta": {"count": 7, "shortest_Å": 2.91, "mean_Å": 3.48}}, "charge_e": 2.42, "volume_Å³": 12.5, "moment_μB": 0.0}, "moving_most_across_the_top": "the guest", "at_the_end": {"neighbours": {"N": {"count": 2, "shortest_Å": 2.03, "mean_Å": 2.11}, "O": {"count": 5, "shortest_Å": 2.14, "mean_Å": 2.46}, "Ta": {"count": 7, "shortest_Å": 3.14, "mean_Å": 3.39}}, "charge_e": 2.4, "volume_Å³": 12.3, "moment_μB": 0.0}, "jump_Å": 2.68, "neighbours_left_behind": 8, "other_atoms_that_moved_over_1_Å": ["N 1.2"], "band": [[0.0, 0.0], [0.5, 0.24], [1.0, 0.2], [0.9, 0.29], [0.8, 0.07], [1.1, 0.26], [1.5, 0.26], [1.9, 0.32], [2.3, 0.86], [2.5, 0.72], [2.7, 0.44]], "other_bands'_tops_eV": ["0.88", "1.68 (unfinished)", "2.01 (unfinished)", "3.77 (unfinished)"], "moved_with_spin": false, "rise_in_the_cell's_pressure_from_start_to_top_GPa": -1.26}}, {"cell": 3, "solution_energy_eV": {"r²SCAN": -1.34, "PBEsol": -1.69, "RPBE": -0.73}, "barrier_eV": {"r²SCAN": 0.8, "PBEsol": 1.02}, "top_over_the_element_eV": {"r²SCAN": -0.54, "PBEsol": -0.67, "RPBE": 0.14}, "end_over_start_eV": {"r²SCAN": -0.45, "PBEsol": 0.16, "RPBE": -0.11}, "log10_of_the_hop's_rate_per_s": {"100 °C": {"r²SCAN": 2.1, "PBEsol": -0.8, "RPBE": 1.3, "spread": 2.9}, "400 °C": {"r²SCAN": 7.2, "PBEsol": 5.5, "RPBE": 6.7, "spread": 1.7}}, "in_r²SCAN": {"start's_distance_from_the_void_Å": 3.6, "at_the_start": {"neighbours": {"N": {"count": 3, "shortest_Å": 2.23, "mean_Å": 2.43}, "O": {"count": 4, "shortest_Å": 2.16, "mean_Å": 2.26}, "Ta": {"count": 6, "shortest_Å": 2.85, "mean_Å": 3.15}}, "charge_e": 2.22, "volume_Å³": 12.5, "moment_μB": 0.0, "atoms_near": "O 1.95 0.78 -0.48; O 1.16 0.46 1.83; N -1.35 0.93 -1.52; N -1.72 -0.07 1.45; O -1.36 -1.76 -0.49; O 0.99 -2.10 0.50; N -0.50 2.75 0.17; Ta -2.81 -0.12 -0.43; Ta -1.13 -2.26 1.57; Ta 0.08 2.49 -1.85; Ta -0.38 0.10 3.15; Ta 1.93 -1.56 2.25; Ta 3.08 0.99 1.21"}, "host_atoms_displaced_over_1_Å_at_the_start": {}, "rise_in_the_cell's_pressure_on_insertion_GPa": -0.1, "estimated_change_at_a_relaxed_volume_eV": {"solution_energy": 0.0, "barrier": 0.0}, "at_the_top": {"neighbours": {"N": {"count": 1, "shortest_Å": 2.65, "mean_Å": 2.65}, "O": {"count": 5, "shortest_Å": 2.04, "mean_Å": 2.19}, "Ta": {"count": 8, "shortest_Å": 2.95, "mean_Å": 3.33}}, "charge_e": 2.24, "volume_Å³": 13.2, "moment_μB": 0.0}, "moving_most_across_the_top": "O, 2.2 Å from the guest", "at_the_end": {"neighbours": {"N": {"count": 2, "shortest_Å": 2.08, "mean_Å": 2.09}, "O": {"count": 2, "shortest_Å": 2.04, "mean_Å": 2.07}, "Ta": {"count": 9, "shortest_Å": 3.03, "mean_Å": 3.57}}, "charge_e": 2.4, "volume_Å³": 12.6, "moment_μB": 0.0}, "jump_Å": 2.8, "neighbours_left_behind": 10, "other_atoms_that_moved_over_1_Å": ["N 1.2"], "band": [[0.0, 0.0], [0.4, 0.47], [1.0, 0.89], [1.2, 0.83], [1.6, 0.77], [1.5, 0.7], [1.3, 0.16], [1.5, -0.04], [2.2, 0.29], [2.8, -0.3]], "other_bands'_tops_eV": ["1.00", "1.14 (unfinished)", "1.03 (unfinished)"], "moved_with_spin": false, "rise_in_the_cell's_pressure_from_start_to_top_GPa": 0.2}}], "run_times": ["a search for paths on the learned potential PET-MAD-S 1.6 (113 atoms): 5,055 s on 16 vCPUs (AMD EPYC).", "r²SCAN relaxations and elastic bands in our DFT code, for a guest in a void, 18 runs (113 atoms): 31 to 127 s each on one H100.", "searches for saddles and their ends with a learned potential, and not DFT, 8 runs (113 atoms): 66 to 130 s each on one shared H100.", "a search for paths on the learned potential PET-MAD-S 1.6, 4 runs (113 atoms): 1,156 to 1,989 s each on 4 vCPUs (AMD EPYC, Intel Xeon).", "searches for lower electronic states, and single points in r²SCAN, PBEsol and RPBE, in our DFT code, 8 runs (112 to 113 atoms): 50 to 171 s each on one H100.", "r²SCAN relaxation of an element's crystal in our DFT code (2 atoms): 49 s on 8 vCPUs (Intel Xeon).", "PBEsol relaxation of an element's crystal in our DFT code (2 atoms): 38 s on 8 vCPUs (Intel Xeon).", "RPBE relaxation of an element's crystal in our DFT code (2 atoms): 47 s on 8 vCPUs (Intel Xeon).", "searches for lower electronic states, and single points in r²SCAN, PBEsol and RPBE, in our DFT code, 2 runs (112 atoms): 53 to 59 s each on one H200."]}